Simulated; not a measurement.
{"formula": "PbHfO3", "space_group": "Pbam", "property": "band gap", "method": {"name": "HSE06, without phonons or spin–orbit coupling, but for the values that name the coupling", "program": "dft", "known_error": "In our tests on 56 compounds of Tl, Pb or Bi, HSE06 without spin–orbit coupling missed the measured gap by 0.5 eV on average, and was usually too wide."}, "notes": ["The change that spin–orbit coupling makes to the gap is from HSE06 made self-consistent with it.", "HSE06's band edges weren't searched for again with the coupling, so its gap with that may really be narrower.", "In our tests on 16 gaps under 4 eV, HSE06 with the coupling was 0.2 eV narrower than measured on average, and it can be 1 eV narrower in an ionic crystal."], "caution": "The crystal's structure or ground state is in some doubt; see the notes after the results.", "structure": {"cell": {"a": 5.87, "b": 11.733, "c": 8.186}, "sites": [["Pb", "4g", 0.2061, 0.1301, 0], ["Pb", "4h", 0.1999, 0.1243, 0.5], ["Hf", "8i", 0.2413, 0.3761, 0.2504], ["O", "4e", 0, 0, 0.2928], ["O", "4f", 0, 0.5, 0.2685], ["O", "4g", 0.2039, 0.9018, 0], ["O", "4h", 0.2273, 0.8465, 0.5], ["O", "8i", 0.0285, 0.2394, 0.2221]], "relaxed_in": "r²SCAN", "starting_structure": "a measured one from the Crystallography Open Database"}, "values": {"band_gap_eV": 3.82, "gap_type": "direct", "valence_top_at": "Γ", "conduction_bottom_at": "Γ", "least_direct_gap_eV": 3.82, "band_gap_with_spin_orbit_eV": 3.52, "least_direct_gap_with_spin_orbit_eV": 3.52}, "measured": ["Measured: band gap 3.4 eV (perovskite, optical measurement)."], "ground_state": {"method": "r²SCAN", "program": "dft", "energy_above_hull_meV_per_atom": 19, "band_gap_eV": 3.24, "band_gap_with_spin_orbit_eV": 2.92, "magnetic_order": "none"}, "notes_on_the_results": {"notes": ["The remaining notes are on the crystal's structure and ground state.", "The ground state's band edges weren't searched for again with spin–orbit coupling, so its gap with that may be too wide."]}, "run_times": {"this_property": ["HSE06 single point with band energies (40 atoms, 18 k-points, bands at 5 k-points): 49 s on 32 vCPUs (Intel Xeon).", "HSE06 single point (40 atoms, 8 k-points): 19 s on 16 vCPUs (AMD EPYC).", "HSE06+SOC single point (40 atoms, 8 k-points): 3.5 min on 32 vCPUs (Intel Xeon).", "Together these used 2.4 vCPU-hours."]}}